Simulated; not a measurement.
{"formula": "RbK2LiCl4", "space_group": "Cmcm", "property": "refractive index and optical absorption", "method": {"name": "r²SCAN+rVV10 by independent particles, moved to HSE06's gap, without excitons, local fields, phonons or spin–orbit coupling", "program": "dft", "known_error": "In our tests on 54 crystals with direct gaps over 1.2 eV, it missed the refractive index measured below the gap by 3% on average, while Abbe numbers were about a quarter too high, and absorption near the edge was often only half the measured."}, "notes": ["The onsets rest on HSE06's gap, which is too narrow in such halides, and leave out excitons, which lower a real edge and so take back part of that error. In our tests on five, that gap lay from 1.5 eV under the measured edge of absorption to 0.3 above it.", "The remaining notes are on the crystal's structure and ground state.", "The gap of a halide in r²SCAN+rVV10 is typically 25 to 35% too narrow, by our tests."], "structure": {"cell": {"a": 4.278, "b": 14.453, "c": 15.044}, "sites": [["Rb", "4c", 0, 0.1033, 0.25], ["K", "8f", 0, 0.3644, 0.0499], ["Li", "4c", 0, 0.833, 0.25], ["Cl", "4a", 0, 0, 0], ["Cl", "4c", 0, 0.4206, 0.25], ["Cl", "8f", 0, 0.268, 0.6301]], "relaxed_in": "r²SCAN+rVV10", "starting_structure": "a calculated one from the Alexandria database"}, "values": {"refractive_index_at_long_wavelengths": 1.55, "electronic_permittivity": 2.41, "refractive_index_at_589_nm": 1.57, "birefringence_at_long_wavelengths": 0.003, "birefringence_at_589_nm": 0.003, "abbe_number": 51, "onset_of_direct_absorption_at_1_per_μm_eV": 6.46, "onset_above_band_gap_eV": 0.1, "onset_of_direct_absorption_at_10_per_μm_eV": 7.31, "direct_absorption_at_589_nm_per_μm": 0, "efficiency_of_an_ideal_solar_cell_0.5_μm_thick_by_direct_absorption_percent": 0.0}, "ground_state": {"method": "r²SCAN+rVV10", "program": "dft", "energy_above_hull_meV_per_atom": 25, "magnetic_order": "none"}, "notes_on_the_results": {"notes": ["Every transition is moved up by 0.77 eV, which makes the least direct gap 6.36 eV, as in HSE06. That is also its band gap.", "The transition across r²SCAN+rVV10's least direct gap, at Γ, is weak: its Kane energy 2|p|²/m is 0.95 eV, as a mean over polarisations (2.8 along a, 0.00 along b and 0.00 along c). That is summed over the 2 transitions within about 0.03 eV of the lowest. The first transition at that point whose mean Kane energy is 1 eV or more lies 0.11 eV higher.", "Some polarisation reaches 1 per μm at 6.39 eV, and at 6.50 eV all of them do, a spread of 0.11 eV. By axis, it is first reached at 6.39 eV along a, 6.50 eV along b and 6.46 eV along c.", "Up to 13 eV, the mean ε₂, smoothed by 0.1 eV, has peaks of 3.6 at 9.1 eV and 3.4 at 11.9 eV."]}, "run_times": {"this_property": ["HSE06 single point with band energies (16 atoms, 12 k-points, bands at 4 k-points): 17 s on 16 vCPUs (Intel Xeon).", "r²SCAN+rVV10 single point with independent-particle optics (16 atoms, 48 k-points, 24-point k-mesh for the optics, 147 bands, k·p interpolation between the k-points): 2.4 min on 4 vCPUs (Intel Xeon).", "r²SCAN+rVV10 single point with independent-particle optics (16 atoms, 48 k-points, 1 k-point for the optics, 51 empty bands): 88 s on 4 vCPUs (Intel Xeon).", "Together these used 20 vCPU-minutes."]}}